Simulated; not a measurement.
{"material": "amorphous Ge₃₀S₃₅Se₃₅", "family": "selector and phase-change alloys", "design": {"base": "S", "second": "Se", "second_percent": 35, "third": "Ge", "third_percent": 30, "fourth": null, "fourth_percent": 0}, "nominal_atomic_percent": {"Ge": 30.0, "S": 35.0, "Se": 35.0}, "method": "One cell of this glass, which learned potentials quenched from the melt and DFT then relaxed. One cell's values scatter about the glass's. The melts were cooled under a load, which was chosen to bring six trial glasses near their measured densities. So fast a quench leaves more disorder than a real glass has, and the composition may really crystallise or unmix. VASP then calculated the cells in r²SCAN+rVV10 at one k-point, without spin. A cell counts as relaxed if no force is over 0.15 eV/Å. A learned potential proposes how the ions follow a strain or a field, and directions in which it slides are pinned. That can leave one cell's modulus a fifth too high. The moduli are Voigt's averages, an upper bound. Neighbours are counted within 0.4 Å of the sum of their covalent radii but not across four-membered rings, and their means are over the atoms. The mean bond length averages each kind of bond's median. The formation energy is from the elements' crystals and molecules, whose runs had their own cutoff and k-meshes, with no correction. The electrons' responses are plain r²SCAN's. The spectrum is of independent electrons on a finer mesh, with the empty bands raised by HSE06's shift. Tauc's line is fitted where α is 100,000 to 400,000 per cm. The index is at 1550 nm, from that spectrum alone. The index leaves out the defects' absorption, below the Tauc gap or under 0.25 eV in r²SCAN. A nearly gapless cell's index can be a fifth from the others'.", "check_against_measurements": {"summary": "Against measurements on chalcogenide films and glasses, this method's mean error, and its root-mean-square error in a change, were: density 3% low and 4% (32 cases, and 1 with no value); Young's modulus 14% low and 20% (32 cases); index 7% high and 11% (18 cases); dielectric constant κ 4% high and 24% (8 cases, and 2 with no value); Tauc gap 22% low and 29% (27 cases). Over amorphous materials of all sorts, they were 1% high and 2% for 50 bond lengths, and 1% high and 13% for 53 coordination numbers. Between like materials the Tauc gap did no better than predicting no change. There were too few cases to judge dielectric constant κ. No formation energy or thermal conductivity was compared.", "properties": {"density": {"bar": "met", "least_change_taken_as_resolved": "10%"}, "Young's modulus": {"bar": "missed, with an error in a change of 20%, against a bar of 13% and 44% for predicting no change", "least_change_taken_as_resolved": "22%"}, "refractive index": {"bar": "missed, with an error in a change of 11%, against a bar of 3.5% and 22% for predicting no change", "least_change_taken_as_resolved": "13%"}, "mean bond length": {"bar": "missed, with an error in a change of 2.7% among films, against a bar of 2% and 22% for predicting no change", "least_change_taken_as_resolved": "4%"}, "mean coordination number": {"bar": "missed, with an error in a change of 13% (15% among films), against a bar of 10% and 69% for predicting no change", "least_change_taken_as_resolved": "17%"}}, "failed": {"Tauc gap, between like materials": "an error in a change of 29%, against a bar of 9% and 24% for predicting no change"}}, "atoms_in_the_cell": {"Ge": 30, "S": 35, "Se": 35}, "density_g_per_cm3": 3.346, "youngs_modulus_gpa": 13.115, "mean_coordination": 2.6, "mean_bond_length_angstrom": 2.298, "formation_energy_ev_per_atom": -0.23, "static_dielectric_constant": 6.261, "refractive_index": 2.169, "tauc_gap_ev": 2.03, "bulk_modulus_gpa": 11.276, "shear_modulus_gpa": 5.021, "electronic_dielectric_constant": 4.723, "hse06_gap_between_levels_at_gamma_ev": 2.375, "failures": [], "structure_from_the_learned_potential": {"cubic_cell_side_angstrom": 14.383, "positions_angstrom": {"Ge": [[5.405, 4.191, 3.574], [8.416, 14.153, 6.475], [8.356, 10.963, 1.075], [14.336, 1.513, 1.006], [6.717, 12.526, 9.38], [9.623, 4.751, 0.21], [11.313, 9.9, 0.044], [0.13, 10.357, 1.294], [3.118, 12.158, 3.275], [5.647, 11.347, 2.17], [10.789, 5.429, 2.879], [11.052, 7.114, 6.14], [12.617, 1.417, 3.479], [0.07, 7.171, 7.01], [2.957, 3.635, 10.206], [4.01, 11.13, 9.14], [12.526, 0.122, 9.878], [1.299, 2.002, 12.671], [8.743, 7.253, 8.49], [1.944, 7.458, 0.118], [6.036, 2.551, 5.989], [11.389, 0.047, 6.466], [11.41, 2.884, 10.572], [14.041, 9.169, 12.416], [1.915, 11.556, 6.516], [0.635, 11.654, 10.066], [2.575, 5.614, 7.282], [5.608, 5.243, 8.672], [4.382, 5.55, 1.162], [10.146, 5.642, 11.285]], "S": [[4.241, 5.418, 10.419], [11.066, 3.933, 4.523], [5.252, 3.534, 1.444], [6.33, 10.661, 0.177], [4.105, 10.168, 3.274], [10.536, 2.221, 3.515], [1.444, 6.883, 8.744], [13.565, 2.026, 13.361], [14.159, 2.873, 2.775], [3.292, 10.017, 7.333], [6.727, 0.933, 14.063], [4.061, 1.876, 10.959], [9.42, 2.635, 13.809], [7.074, 6.535, 9.745], [7.491, 2.582, 13.068], [4.703, 6.231, 6.912], [1.413, 4.028, 11.753], [12.269, 8.214, 13.376], [4.556, 13.282, 2.007], [0.483, 10.911, 13.558], [2.196, 5.353, 0.773], [11.741, 4.917, 0.921], [3.936, 8.487, 0.143], [12.38, 10.552, 1.895], [8.419, 9.157, 7.407], [1.017, 12.767, 8.163], [9.417, 9.045, 0.79], [13.262, 0.822, 5.547], [10.951, 0.818, 11.308], [8.665, 5.436, 2.107], [8.254, 12.349, 7.786], [8.865, 6.15, 13.053], [4.098, 2.999, 4.956], [12.595, 6.005, 7.325], [0.756, 8.298, 1.821]], "Se": [[9.347, 3.853, 9.957], [6.282, 0.221, 5.628], [12.217, 4.683, 11.915], [12.745, 14.261, 1.697], [0.893, 12.26, 2.517], [2.966, 13.309, 5.33], [13.112, 2.254, 9.019], [1.118, 7.346, 12.289], [6.077, 10.279, 9.878], [7.478, 3.756, 4.576], [11.554, 7.443, 3.831], [10.594, 9.362, 6.914], [10.031, 13.208, 4.968], [13.416, 9.87, 10.231], [4.599, 13.393, 8.762], [14.045, 13.408, 11.378], [2.222, 0.568, 10.999], [7.701, 11.398, 3.307], [6.296, 2.977, 8.312], [10.761, 11.684, 12.967], [2.634, 10.89, 11.045], [0.288, 10.504, 5.115], [7.828, 13.612, 11.165], [2.287, 3.345, 7.936], [4.797, 6.454, 3.312], [10.372, 7.705, 10.147], [11.846, 12.938, 8.259], [2.236, 1.373, 0.405], [5.217, 6.858, 13.758], [13.671, 9.43, 6.946], [1.447, 6.275, 5.304], [5.907, 14.015, 12.525], [9.733, 1.586, 7.264], [9.228, 5.751, 6.738], [9.636, 12.808, 0.304]]}}, "structure_relaxed_by_dft": {"cubic_cell_side_angstrom": 14.438, "positions_angstrom": {"Ge": [[5.434, 4.213, 3.557], [8.427, 14.229, 6.506], [8.399, 10.973, 1.066], [14.375, 1.52, 0.991], [6.728, 12.582, 9.387], [9.667, 4.772, 0.194], [11.381, 9.938, 0.048], [0.132, 10.367, 1.301], [3.128, 12.175, 3.307], [5.679, 11.39, 2.186], [10.813, 5.462, 2.876], [11.09, 7.149, 6.176], [12.639, 1.419, 3.475], [0.083, 7.206, 7.069], [2.97, 3.634, 10.224], [4.009, 11.179, 9.169], [12.56, 0.119, 9.936], [1.319, 2.013, 12.715], [8.792, 7.263, 8.541], [1.943, 7.481, 0.121], [6.057, 2.597, 6.002], [11.41, 0.085, 6.498], [11.445, 2.899, 10.638], [14.109, 9.215, 12.469], [1.89, 11.583, 6.536], [0.621, 11.686, 10.093], [2.612, 5.654, 7.325], [5.643, 5.263, 8.725], [4.412, 5.571, 1.135], [10.191, 5.67, 11.328]], "S": [[4.261, 5.421, 10.47], [11.094, 3.952, 4.515], [5.26, 3.534, 1.429], [6.357, 10.683, 0.189], [4.148, 10.2, 3.316], [10.556, 2.245, 3.52], [1.47, 6.898, 8.803], [13.622, 1.993, 13.382], [14.171, 2.883, 2.769], [3.271, 10.051, 7.371], [6.816, 0.936, 14.08], [4.08, 1.874, 10.984], [9.479, 2.668, 13.821], [7.122, 6.538, 9.813], [7.55, 2.637, 13.091], [4.746, 6.276, 6.965], [1.411, 4.039, 11.77], [12.349, 8.24, 13.441], [4.555, 13.319, 2.034], [0.506, 10.952, 13.631], [2.212, 5.365, 0.746], [11.784, 4.97, 0.916], [3.929, 8.531, 0.214], [12.44, 10.582, 1.916], [8.447, 9.158, 7.439], [0.983, 12.798, 8.182], [9.477, 9.06, 0.785], [13.288, 0.84, 5.559], [10.998, 0.821, 11.383], [8.688, 5.431, 2.096], [8.248, 12.387, 7.766], [8.923, 6.197, 13.105], [4.119, 3.05, 4.967], [12.654, 6.027, 7.34], [0.737, 8.299, 1.827]], "Se": [[9.384, 3.873, 10.01], [6.269, 0.252, 5.712], [12.277, 4.727, 11.935], [12.809, 14.301, 1.698], [0.892, 12.236, 2.571], [2.957, 13.338, 5.358], [13.157, 2.256, 9.094], [1.123, 7.379, 12.341], [6.086, 10.328, 9.882], [7.513, 3.76, 4.562], [11.515, 7.498, 3.848], [10.631, 9.377, 7.007], [10.06, 13.292, 4.995], [13.466, 9.89, 10.279], [4.593, 13.447, 8.803], [14.089, 13.44, 11.414], [2.247, 0.556, 11.063], [7.754, 11.446, 3.302], [6.323, 3.004, 8.328], [10.862, 11.734, 13.039], [2.638, 10.953, 11.079], [0.272, 10.519, 5.136], [7.881, 13.626, 11.156], [2.299, 3.374, 7.949], [4.819, 6.482, 3.286], [10.439, 7.727, 10.187], [11.874, 13.016, 8.288], [2.238, 1.436, 0.423], [5.231, 6.956, 13.823], [13.713, 9.456, 6.987], [1.487, 6.35, 5.353], [5.983, 14.076, 12.567], [9.742, 1.616, 7.299], [9.29, 5.753, 6.787], [9.683, 12.819, 0.314]]}}, "run_times": ["melt and quench on a learned NEP in LAMMPS, and an anneal on PET-MAD-S 1.6, 6 runs (100 atoms): 923 to 1,366 s each on 4 vCPUs (AMD EPYC).", "r²SCAN+rVV10 relaxation in VASP, 6 runs (100 atoms): 425 to 2,102 s each on 16 vCPUs (AMD EPYC, Intel Xeon).", "r²SCAN response to a field in VASP, 4 runs (100 atoms): 859 to 3,872 s each on 16 vCPUs (AMD EPYC, Intel Xeon).", "r²SCAN+rVV10 force constants in VASP, 4 runs (100 atoms): 709 to 1,356 s each on 16 vCPUs (AMD EPYC).", "r²SCAN+rVV10 elastic constants in VASP, 6 runs (100 atoms): 1,080 to 1,864 s each on 16 vCPUs (AMD EPYC, Intel Xeon).", "HSE06 levels in VASP, 4 runs (100 atoms): 140 to 224 s each on 16 vCPUs (AMD EPYC, Intel Xeon).", "r²SCAN optical spectrum in VASP, 4 runs (100 atoms): 387 to 847 s each on 16 vCPUs (AMD EPYC, Intel Xeon)."]}